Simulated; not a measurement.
{"formula": "La3Ir3Sb4", "space_group": "I-43d", "property": "electric field gradients and quadrupole couplings", "method": {"name": "r²SCAN", "program": "dft", "known_error": "These runs use's own PAW data, which differ from the ground state's."}, "notes": ["The gradients are for atoms at rest. Vzz is the tensor's principal value of largest size. A coupling is the size of eQVzz/h, for the isotope's tabulated quadrupole moment Q (Stone, IAEA, INDC(NDS)-0833, 2021).", "Spin–orbit coupling is left out, which can move the gradients at and beside Ir and Sb. In our tests it moved some heavy elements' by next to nothing, and Bi's in Bi₂Se₃ by over half."], "caution": "Some of these results are doubtful; see the notes after them.", "structure": {"cell": {"a": 9.978}, "sites": [["La", "12a", 0.375, 0, 0.25], ["Ir", "12b", 0.875, 0, 0.25], ["Sb", "16c", 0.0759, 0.0759, 0.0759]], "relaxed_in": "r²SCAN", "starting_structure": "a calculated one from the Alexandria database"}, "values": {"sites": {"La": {"Vzz_1e21_V_per_m2": 9.25, "asymmetry": 0.0, "isotope": "139La", "quadrupole_coupling_size_MHz": 46.1, "highest_NQR_line_MHz": 9.88}, "Ir": {"Vzz_1e21_V_per_m2": -5.95, "asymmetry": 0.0, "Vzz_axis": "along ⟨100⟩", "isotope": "191Ir", "quadrupole_coupling_size_MHz": 117, "highest_NQR_line_MHz": 58.7}, "Sb": {"Vzz_1e21_V_per_m2": -7.97, "asymmetry": 0.0, "isotope": "121Sb", "quadrupole_coupling_size_MHz": 105, "highest_NQR_line_MHz": 31.4}}}, "ground_state": {"method": "r²SCAN", "program": "dft", "energy_above_hull_meV_per_atom": 113, "magnetic_order": "none"}, "notes_on_the_results": {"notes": ["Among the atoms of Ir, Vzz lies along 3 different directions.", "By Löwdin's projections in the DFT code, Ir's d orbitals hold 8.17 electrons, and dxy + dx²−y² − (dxz + dyz)/2 − dz² is +0.11, with z along the axis of Vzz. These counts move charge from anions to cations, so they compare only between sites with like neighbours, and to about 0.03 electron. A positive imbalance makes Vzz more positive, but uneven p orbitals, which aren't counted, often outweigh it.", "The gradient at Ir is less sure than the known error says.", "At La and Sb, a coarser mesh of k-points may change the gradient by up to a quarter, or by 0.04 × 10²¹ V/m² where it is small."]}, "run_times": {"this_property": ["r²SCAN single point with electric field gradients (20 atoms, 8×8×8 k-mesh): 1.7 min on 4 vCPUs (Intel Xeon).", "r²SCAN single point with electric field gradients on a coarser k-mesh as a check (20 atoms, 6×6×6 k-mesh): 50 s on 4 vCPUs (Intel Xeon).", "r²SCAN single point (20 atoms, 6×6×6 k-mesh): 98 s on 4 vCPUs (Intel Xeon).", "Together these used 17 vCPU-minutes."]}}